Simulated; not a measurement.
{"fragment": "RuCp2", "formula": "RuC10H10", "abbreviations": {"Cp": "cyclopentadienyl, C5H5"}, "face": "Ru(10-11)", "about": "Part of a network of reactions for the thermal atomic layer deposition of Ru on itself. The slab was cut from the crystal at rev-vdW-DF2's lattice (a = 2.711, c = 4.276 Å), and is 6.5 Å thick, with its lowest 50% of atoms held. In rev-vdW-DF2 its surface energy is 10% above that of the lowest face that was tried, (0001). In rev-vdW-DF2's tests of this slab with Cl, CO and an adatom, a finer k-mesh than the energies' moved an energy of adsorption by up to 0.02 eV (1.0%), a wider cell (where the site was the same) by 0.008 eV (0.4%), and more held layers by 0.09 eV (4.8%), where the percentages are of those energies' mean size.", "method": "Plane-wave PAW DFT. rev-vdW-DF2 made the structures and vibrations, from starts that learned potentials proposed, and r²SCAN+rVV10, optB88-vdW and RPBE are single points on those structures. optB88-vdW is close kin to rev-vdW-DF2, so their agreement shows little, and RPBE has no dispersion, so it binds large fragments too weakly. A star marks what is adsorbed. Each fragment is alone in its cell on a clean face, where a film that grows is crowded and rough. Energies are electronic, with no zero-point energy unless they say so. The slab is Ru96, with its lowest 48 atoms held, in a cell of 1.59 nm² by 25 Å, with a dipole correction. Its k-mesh is 2×2 shifted for structures and 2×2 shifted for energies, which are extrapolated from a Gaussian smearing of 0.2 eV. Each energy had a search for lower electronic states. rev-vdW-DF2's also tested for a magnet, and the other methods have spin only where it found one. Free molecules and solids were relaxed in rev-vdW-DF2 too, in cells and meshes of their own, and each method has one cutoff for them and the slab. Atoms count as bonded within 1.22 times the sum of their covalent radii plus 0.1 Å, and hollows of different stacking aren't told apart. Wavenumbers are with the slab held still, so by the reduced mass the stretch of a bond to one of its atoms is too low, by up to about half where that atom is much the lighter.", "search": "The learned potential PET-MAD relaxed 112 starts, which were made by bringing the free molecule down onto the face, so a form that lies behind a barrier isn't among them. It then tried 96 changes to the lowest. Another learned potential relaxed 144 more starts. DFT relaxed 4 of the proposed structures. Its metal stayed off the slab. ", "known_errors": ["Against 9 binding energies of H, O and small molecules on Ru, Rh and Ir, derived from measurements, the mean absolute error was 0.33 eV (29% of the mean size) in rev-vdW-DF2, 0.49 (43%) in r²SCAN+rVV10, 0.33 (29%) in optB88-vdW and 0.29 (25%) in RPBE. In rev-vdW-DF2, all of them were too strong. RPBE's error is mostly that of NH₃ and two alkanes, which it binds too weakly or not at all. In rev-vdW-DF2, 7 differences between them of over 0.2 eV (0.61 on average) were 25% off, and 100% had the right sign. So rev-vdW-DF2 missed our pass mark (0.2 eV and 25%, with differences under 50% off and 85% right in sign). Trends between faces are barely tested. No measured case had a halogen, a precursor or a large ligand, or was on Mo or a compound.", "In all 26 whole reactions that were checked against tabulated enthalpies (of metal halides, carbonyls and RuO₄), all four methods put the way from the gaseous precursor to the film too far uphill, by a mean 1.6 to 1.9 eV a molecule (47% to 57% of the mean size). Their spread doesn't show this error, and how it's shared among the steps is unknown.", "A random 75 early fragments were searched again, about three times as hard and from another seed. In rev-vdW-DF2 that found a state over 0.1 eV lower (3% of a mean formation energy) in 6 of them, by at most 0.8 eV. The larger ones among them had had about 50 to 65 starts on PET-MAD, where later ones have 112."], "adsorption_energy_eV": {"reaction": "RuCp2(g) → RuCp2*", "rev-vdW-DF2": -1.32, "r²SCAN+rVV10": -1.63, "optB88-vdW": -1.25, "RPBE": 0.31, "range": "1.94 eV, 172% of their mean size (0.38 eV without RPBE)", "signs": "differ, but only by RPBE's"}, "formation_energy_eV": {"reaction": "Ru(solid) + 10 CH4(g) → RuCp2* + 15 H2(g)", "rev-vdW-DF2": 10.62, "r²SCAN+rVV10": 11.7, "optB88-vdW": 10.7, "RPBE": 13.28, "range": "2.66 eV, 23% of their mean size (1.08 eV without RPBE)", "signs": "agree"}, "desorption": {"about": "Whole, by detailed balance with an ideal gas, assuming that every collision sticks with no barrier, on 15 sites a nm². It may react sooner. The adsorbate's atoms vibrate harmonically on a rigid slab, with imaginary modes and those under 50 cm⁻¹ raised to that, which understates the entropy of what is loosely bound.", "°C": [200, 300, 400], "rev-vdW-DF2_zero_point_change_on_adsorbing_eV": -0.07, "free_energy_of_adsorption_at_10_Pa_eV": {"rev-vdW-DF2": [-0.13, 0.12, 0.37], "r²SCAN+rVV10": [-0.44, -0.19, 0.06], "optB88-vdW": [-0.05, 0.2, 0.44]}, "log10_rate_constant_per_s": {"rev-vdW-DF2": [2.4, 4.8, 6.4], "r²SCAN+rVV10": [-0.9, 2.1, 4.1], "optB88-vdW": [3.1, 5.4, 7.0], "range": [4.0, 3.3, 2.9]}, "unbound_at_this_structure_or_too_weakly_bound_for_a_rate_in": ["RPBE"]}, "in_rev-vdW-DF2": {"bonded": "C to 1 Ru (×5)", "bonds_to_the_slab_Å": {"C12–Ru(s)": [2.28], "C14–Ru(s)": [2.3], "C16–Ru(s)": [2.32], "C18–Ru(s)": [2.32], "C20–Ru(s)": [2.31]}, "own_bonds_Å": {"Ru1–C2": 2.17, "Ru1–C4": 2.17, "C2–C4": 1.44, "Ru1–C6": 2.17, "C4–C6": 1.43, "Ru1–C8": 2.17, "C6–C8": 1.44, "Ru1–C10": 2.17, "C2–C10": 1.44, "C8–C10": 1.43, "Ru1–C12": 2.24, "Ru1–C14": 2.23, "C12–C14": 1.48, "Ru1–C16": 2.23, "C14–C16": 1.48, "Ru1–C18": 2.23, "C16–C18": 1.47, "Ru1–C20": 2.23, "C12–C20": 1.48, "C18–C20": 1.48}, "bader_charge_e": -0.03, "bader_charges_e": {"Ru1": 0.65, "C2": -0.1, "C4": -0.09, "C6": -0.1, "C8": -0.1, "C10": -0.09, "C12": -0.22, "C14": -0.2, "C16": -0.18, "C18": -0.19, "C20": -0.2}, "work_function_eV": {"clean": 5.2, "with_it": 3.96}, "d_band_centre_of_the_bonded_atoms_when_clean_eV": -1.37, "largest_move_of_a_slab_atom_Å": 0.11, "wavenumbers_cm-1": "34 40 46 85 89 94 100 190 194 323 360 370 373 414 423 476 485 573 574 657 731 735 741 755 803 804 815 820 820 824 826 880 881 894 907 948 981 986 988 993 1039 1040 1098 1197 1218 1227 1240 1299 1300 1342 1343 1395 1396 3046 3105 3106 3123 3130 3130 3132 3143 3145 3153", "poses_and_their_eV_above_it_on_the_structures_mesh": [["C to 1 Ru (×5)", 0.0], ["C to 1 Ru (×2); C to 2 Ru (×2)", 0.1], ["C to 2 Ru (×2); C to 1 Ru (×3)", 0.18], ["C to 1 Ru (×3); C to 2 Ru (×2)", 0.2]], "structure_Å": "Ru1 0.00 0.00 3.99; C2 -1.23 -0.41 5.73; H3 -2.21 -0.87 5.69; C4 0.02 -1.12 5.84; H5 0.14 -2.20 5.90; C6 1.08 -0.15 5.86; H7 2.14 -0.36 5.94; C8 0.49 1.16 5.76; H9 1.02 2.10 5.74; C10 -0.94 0.99 5.68; H11 -1.67 1.79 5.58; C12 -0.81 0.68 2.02; H13 -1.63 1.37 2.25; C14 0.63 1.04 2.12; H15 0.99 2.04 2.35; C16 1.40 -0.21 2.27; H17 2.45 -0.29 2.56; C18 0.46 -1.34 2.27; H19 0.72 -2.35 2.56; C20 -0.91 -0.80 2.12; H21 -1.83 -1.33 2.35; Ru(s) -1.09 0.91 -0.24; Ru(s) 1.57 0.53 0.08; Ru(s) -0.24 -1.64 0.08"}, "run_times": ["a search for a fragment's poses with the learned potential PET-MAD (117 atoms): 1,243 s on 16 vCPUs (AMD EPYC).", "relaxations with a learned potential, and not DFT (117 atoms): 32 s on one shared H100.", "rev-vdW-DF2 relaxation of a slab, 5 runs (96 to 117 atoms): 107 to 2,142 s each on 16 vCPUs (AMD EPYC, Intel Xeon).", "rev-vdW-DF2 single point on a slab, with a search for lower electronic states, 4 runs (96 to 117 atoms): 45 to 589 s each on 16 vCPUs (AMD EPYC, Intel Xeon).", "r²SCAN+rVV10 single point on a slab, with a search for lower electronic states, 2 runs (96 to 117 atoms): 422 to 546 s each on 16 vCPUs (Intel Xeon).", "optB88-vdW single point on a slab, with a search for lower electronic states, 2 runs (96 to 117 atoms): 58 to 65 s each on 16 vCPUs (AMD EPYC).", "RPBE single point on a slab, with a search for lower electronic states, 2 runs (96 to 117 atoms): 39 to 312 s each on 16 vCPUs (AMD EPYC, Intel Xeon).", "rev-vdW-DF2 force constants of an adsorbate by finite differences in the DFT code, 4 runs (117 atoms): 1,043 to 3,064 s each on 16 vCPUs (AMD EPYC, Intel Xeon)."]}